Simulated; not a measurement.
{"formula": "SrMg2Zn4", "space_group": "I4/mmm", "property": "plasma frequency and Fermi velocity", "method": {"name": "r²SCAN", "program": "The DFT code and BoltzTraP2 26.3.1", "known_error": "In our tests on 28 metals, its plasma frequencies missed the measured ones by 13% in the median and were mostly too high, most of all in the magnets Fe and FeSn, at 1.7 and 2.6 times the measured."}, "notes": ["BoltzTraP2 interpolated the bands from 349 irreducible k-points. The sums over the Fermi surface are at 300 K, without spin–orbit coupling. The plasma frequency is Drude's, unscreened. All electrons are taken to have one mean free path λ, which isn't calculated. Correlations that make electrons heavier are left out."], "values": {"plasma_frequency_eV": 4.9, "rms_fermi_velocity_1e5_m_per_s": 8.9, "resistivity_times_mean_free_path_1e-16_ohm_m2": 19.0, "lowest_plasma_frequency_eV": 4.78, "highest_plasma_frequency_eV": 5.12, "resistivity_times_mean_free_path_along_best_axis_1e-16_ohm_m2": 17.7, "resistivity_times_mean_free_path_along_worst_axis_1e-16_ohm_m2": 19.7}, "structure": {"cell": {"a": 6.975, "c": 5.714}, "sites": [["Sr", "2a", 0, 0, 0], ["Mg", "4d", 0, 0.5, 0.25], ["Zn", "8h", 0.3183, 0.3183, 0]], "relaxed_in": "r²SCAN", "starting_structure": "a calculated one from the Open Quantum Materials Database"}, "ground_state": {"method": "r²SCAN", "program": "dft", "energy_above_hull_meV_per_atom": 4, "magnetic_order": "none"}, "notes_on_the_results": {"notes": ["The plasma frequency is 4.78 eV in the ab plane and 5.12 along c, with a root mean square of 4.90. On their own k-mesh, these sums have 0.23 states per eV and atom at the Fermi level.", "The resistivity times λ is 19.7 × 10⁻¹⁶ Ω m² in the ab plane and 17.7 along c, with a harmonic mean of 19.0."]}, "run_times": {"this_property": ["r²SCAN single point with band energies, 2 runs (7 atoms, 7×7×7 k-mesh): 11 s (bands at 59 k-points) and 19 s (bands at 150 k-points) on 4 vCPUs (AMD EPYC).", "r²SCAN single point with band energies, 3 runs (7 atoms, 7×7×7 k-mesh): from 9 s (bands at 349 k-points) to 13 s (bands at 320 k-points) on 16 vCPUs (AMD EPYC), summing to 32 s.", "BoltzTraP2, band interpolation and Boltzmann transport, 3 runs (7 atoms, 4 bands): from 9 s (59 irreducible k-points) to 11 s (150 irreducible k-points) on 4 vCPUs (AMD EPYC), summing to 29 s.", "Together these used 12 vCPU-minutes."]}}